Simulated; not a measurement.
{"material": "amorphous SiO₂/largely crystalline HfO₂ with an oxide layer of 50% Dy and 50% Po", "family": "dipole layers between amorphous silica and largely crystalline hafnia", "design": {"dopant": "Dy", "codopant": "Po", "share": 50}, "added_cations_1e14_per_cm2": {"Dy": 3.63, "Po": 3.63}, "method": "Learned potentials made this structure. NEP89 quenched the two films, and PET-MAD relaxed them, and then, with every mass set to 25 u, melted the middle of the stack at 5000 K, held it at 3200 K for 4.5 ps, cooled it to 1400 K in 9 ps and then to 100 K, and relaxed it. r²SCAN in our DFT code at 500 eV (PAW, Γ point, dipole correction) then relaxed it for up to 12 steps, towards 0.12 eV/Å. Atoms tagged 0 stayed where the potentials put them, and those tagged 2 moved as one body. The undoped stacks' and crystalline oxides' values were calculated beforehand in our DFT code, with the same PAW files. A threshold shift is the vacuum step of a blank, which is the same stack with a layer of HfO₂, less this stack's. The learned potential is poor for open 4f shells, so it melted Y in place of Dy, and only the DFT relaxation tells the two apart. There Dy is trivalent, with its 4f electrons held in the core, so their levels are left out of the gap.", "check_against_measurements": "This method missed its check: for six elements, differences between mean shifts were 0.32 V off, where 0.25 was allowed and predicting no change gives 0.44. That supports a large change's direction, and not its size. The other quantities are unchecked. Measured with Dy alone, in other stacks: about −0.25 V from a 1 nm cap, of which an unknown share reached the interface (Van Elshocht et al., Journal of Vacuum Science and Technology B 27, 209, 2009). No measured shift was compared for Po.", "limits": "There is no silicon channel, gate metal or fixed charge, and the layer was put at the interface by hand. The potentials have no explicit long-range electrostatics. PET-MAD's energies favour large dipoles more than r²SCAN's do, so it probably exaggerates differences between layers. The slab's free faces can set its gap. The melt's height is fixed by an assumed volume for each oxide, which the added thickness mostly repeats.", "note": "This is one small glass. Its step scatters from glass to glass by 0.6 to 1.2 V, depending on the layer, so only the mean of many is a prediction. A state's shares are as our DFT code divides it among the atoms, and another division would give other shares.", "caution": "Some of these results are doubtful; see the notes after them.", "zero_of_the_shifts": "The blank only adds HfO₂ to HfO₂, which should shift nothing, yet its vacuum step lies 0.26 ± 0.05 V from that of the stack with no layer, for an unknown cause. So the zero of these shifts is unsure by about that much, and those from the blank were mostly more negative than the measured ones.", "threshold_shift_of_all_cells_V": {"mean": -0.681, "standard_error": 0.073, "cells": 126, "mean_from_the_stack_with_no_layer": -0.402}, "r2SCAN": {"vacuum_step_hafnia_less_silica_eV": -0.518, "slab_gap_eV": 2.925, "highest_filled_state_shares": {"Si": 0.0, "O": 0.95, "Hf": 0.04, "Po": 0.0, "Dy": 0.0}, "lowest_empty_state_shares": {"Si": 0.01, "O": 0.46, "Hf": 0.09, "Po": 0.43, "Dy": 0.01}, "threshold_shift_V": -0.9, "largest_force_left_eV_per_angstrom": 0.178, "dopants": {"Dy": {"effective_coordination_number": 5.58, "oxygen_bond_angstrom": 2.258, "share_of_its_oxygens_on_Si": 0.27, "share_of_its_oxygens_on_Hf": 0.73}, "Po": {"effective_coordination_number": 3.9, "oxygen_bond_angstrom": 2.106, "share_of_its_oxygens_on_Si": 0.35, "share_of_its_oxygens_on_Hf": 0.59}}, "Si_O_Si_bridges": 42, "oxygens_on_one_Si": 12, "O_O_bonds": 0}, "structure_from_the_learned_potentials": {"cell_angstrom": [10.5, 10.5, 29.0], "elements": "Si O O Si Si Si Si O O Si Si O Si O O O O O O Si O O Si O O O O Si O Si O Si O O O O O O Si O O O Si O Si O Si Si O Si O Si Si O O Si O O O O O O O Si O Si O O O O O O O O O Hf Hf Hf O O O Hf O Hf O Hf O Hf Hf Hf O O O Hf O O Hf Hf O O Hf Hf O O O Hf O O Hf O O Hf O O O O O Hf Hf O O Hf O O Hf O O Hf Hf O O O O O O O O O O O Hf O O O O O O O Po O Po O Dy O Dy Dy O O Dy Po Po O O O O O", "tags": "0001100000110101011101100110010111110111010011111000110111100100101010101212122222122221221121121121212111221112112121221122122221112112112111221111111111111111111111", "positions_angstrom": [[0.76, 0.581, 5.733], [4.452, 4.374, 7.898], [8.65, 3.185, 6.622], [3.768, 3.824, 11.813], [9.366, 4.765, 10.408], [4.683, 7.5, 6.432], [5.706, 1.906, 5.825], [0.191, 9.733, 6.439], [2.17, 0.05, 5.08], [8.631, 1.666, 6.032], [6.43, 6.992, 10.288], [4.823, 7.036, 10.113], [9.533, 9.768, 7.582], [8.64, 0.76, 15.916], [4.379, 6.017, 5.819], [0.168, 4.206, 11.261], [1.183, 1.844, 6.658], [1.341, 1.128, 10.272], [7.967, 4.032, 11.063], [8.166, 0.472, 12.216], [5.341, 3.475, 5.56], [5.424, 10.049, 9.347], [6.876, 4.596, 12.13], [3.704, 10.429, 7.335], [3.813, 7.754, 7.788], [0.44, 6.141, 13.129], [9.264, 6.338, 10.708], [9.352, 4.511, 7.225], [2.787, 3.875, 5.922], [0.965, 4.725, 12.596], [4.206, 8.718, 5.442], [8.109, 9.81, 16.427], [10.152, 9.952, 9.075], [0.827, 3.518, 13.713], [4.811, 8.697, 20.303], [7.128, 8.457, 10.412], [7.197, 1.58, 5.282], [5.51, 9.123, 12.183], [3.221, 4.387, 8.933], [6.653, 6.15, 11.662], [8.646, 0.603, 7.275], [4.023, 4.08, 10.269], [1.56, 3.396, 6.869], [2.054, 3.38, 8.414], [3.466, 7.226, 9.262], [2.617, 4.828, 12.348], [2.278, 8.943, 11.512], [2.891, 1.212, 10.755], [2.525, 8.216, 10.102], [7.62, 7.162, 7.581], [9.89, 1.242, 5.039], [4.726, 0.668, 8.365], [6.133, 9.713, 10.803], [3.216, 2.306, 11.908], [8.622, 8.436, 7.578], [0.132, 0.079, 10.477], [7.071, 6.446, 8.929], [3.826, 1.478, 9.463], [5.289, 4.017, 12.451], [9.582, 4.357, 8.821], [0.354, 4.46, 6.59], [0.648, 9.309, 11.447], [4.675, 0.869, 5.105], [4.265, 4.461, 6.274], [8.196, 9.511, 12.901], [3.661, 10.243, 5.71], [2.6, 5.87, 9.086], [8.454, 5.859, 6.996], [7.338, 4.441, 13.69], [5.608, 1.663, 7.442], [9.494, 0.785, 11.343], [6.298, 7.531, 6.694], [2.262, 1.62, 20.145], [6.49, 1.602, 23.958], [7.321, 6.98, 18.172], [5.052, 1.601, 22.433], [6.37, 8.324, 13.873], [10.307, 5.097, 22.428], [6.164, 10.35, 22.146], [8.935, 5.095, 23.897], [3.638, 6.857, 21.953], [10.302, 1.601, 22.43], [10.034, 3.26, 18.391], [5.049, 8.602, 22.438], [3.636, 10.354, 21.95], [7.637, 10.35, 23.531], [8.896, 3.341, 21.945], [3.293, 6.812, 19.774], [7.64, 6.849, 23.531], [7.64, 3.346, 23.529], [6.236, 2.612, 15.471], [9.292, 8.646, 16.453], [3.679, 8.606, 23.91], [8.627, 6.912, 19.885], [2.223, 5.026, 20.063], [8.89, 6.851, 21.946], [3.423, 10.382, 19.797], [6.002, 8.548, 18.687], [1.238, 8.602, 23.958], [10.03, 5.137, 20.253], [2.387, 6.851, 23.535], [8.601, 3.358, 19.804], [6.173, 3.349, 22.137], [10.053, 1.584, 20.366], [4.764, 5.098, 20.266], [0.748, 5.062, 18.57], [0.924, 3.349, 22.138], [6.496, 5.097, 23.958], [0.801, 1.639, 18.767], [7.46, 10.051, 17.942], [2.333, 8.651, 19.815], [2.389, 3.349, 23.532], [7.489, 5.169, 20.031], [1.974, 6.646, 18.193], [0.916, 6.851, 22.145], [2.026, 8.659, 16.005], [0.914, 10.352, 22.144], [8.749, 10.32, 19.826], [2.385, 10.352, 23.534], [8.931, 8.601, 23.901], [7.454, 8.653, 20.095], [6.055, 5.106, 18.522], [3.68, 1.602, 23.907], [3.645, 3.348, 21.949], [3.438, 3.376, 19.796], [6.165, 6.852, 22.147], [1.243, 5.098, 23.958], [10.301, 8.602, 22.43], [5.056, 5.098, 22.434], [8.054, 7.189, 14.078], [4.741, 3.484, 18.254], [10.004, 8.571, 20.243], [8.886, 10.352, 21.944], [9.854, 6.758, 18.247], [6.313, 5.297, 16.456], [6.491, 8.6, 23.961], [10.086, 0.036, 18.335], [7.348, 3.486, 18.197], [1.238, 1.604, 23.959], [4.786, 1.571, 20.195], [5.541, 4.656, 14.854], [5.215, 6.578, 14.15], [3.684, 5.1, 23.903], [8.93, 1.596, 23.904], [10.499, 5.269, 16.344], [2.162, 0.152, 18.063], [3.577, 4.368, 15.061], [7.938, 1.704, 13.239], [8.18, 2.577, 15.019], [4.764, 10.191, 18.086], [8.812, 6.512, 16.343], [3.145, 10.299, 11.5], [6.087, 1.705, 18.354], [2.475, 8.102, 12.843], [3.374, 10.367, 16.248], [0.847, 8.622, 18.122], [4.39, 8.912, 14.817], [2.002, 3.326, 18.143], [9.468, 7.572, 12.421], [3.072, 7.391, 14.671], [1.829, 3.459, 15.551], [2.532, 1.604, 15.364], [4.779, 6.914, 18.371], [6.841, 9.296, 15.57], [6.942, 0.571, 11.147], [7.593, 1.519, 19.881]]}, "structure_after_r2SCAN": {"cell_angstrom": [10.5, 10.5, 29.0], "elements": "Si O O Si Si Si Si O O Si Si O Si O O O O O O Si O O Si O O O O Si O Si O Si O O O O O O Si O O O Si O Si O Si Si O Si O Si Si O O Si O O O O O O O Si O Si O O O O O O O O O Hf Hf Hf O O O Hf O Hf O Hf O Hf Hf Hf O O O Hf O O Hf Hf O O Hf Hf O O O Hf O O Hf O O Hf O O O O O Hf Hf O O Hf O O Hf O O Hf Hf O O O O O O O O O O O Hf O O O O O O O Po O Po O Dy O Dy Dy O O Dy Po Po O O O O O", "tags": "0001100000110101011101100110010111110111010011111000110111100100101010101212122222122221221121121121212111221112112121221122122221112112112111221111111111111111111111", "positions_angstrom": [[0.76, 0.581, 5.733], [4.452, 4.374, 7.898], [8.65, 3.185, 6.622], [3.766, 3.896, 11.806], [9.349, 4.825, 10.367], [4.683, 7.5, 6.432], [5.706, 1.906, 5.825], [0.191, 9.733, 6.439], [2.17, 0.05, 5.08], [8.631, 1.666, 6.032], [6.425, 7.078, 10.252], [4.819, 7.12, 10.12], [9.533, 9.768, 7.582], [9.064, 1.11, 15.351], [4.379, 6.017, 5.819], [0.136, 4.277, 11.23], [1.183, 1.844, 6.658], [1.418, 1.165, 10.2], [7.933, 4.114, 10.977], [8.2, 0.694, 12.065], [5.341, 3.475, 5.56], [5.446, 10.031, 9.286], [6.852, 4.702, 12.032], [3.704, 10.429, 7.335], [3.813, 7.754, 7.788], [0.436, 6.35, 12.902], [9.247, 6.409, 10.565], [9.352, 4.511, 7.225], [2.787, 3.875, 5.922], [0.935, 4.873, 12.534], [4.206, 8.718, 5.442], [8.518, 10.275, 16.08], [10.16, 9.966, 9.077], [0.741, 3.803, 13.748], [5.308, 9.381, 19.896], [7.189, 8.514, 10.365], [7.197, 1.58, 5.282], [5.606, 9.32, 12.121], [3.214, 4.406, 8.926], [6.668, 6.259, 11.615], [8.646, 0.603, 7.275], [4.024, 4.115, 10.257], [1.56, 3.396, 6.869], [2.054, 3.38, 8.414], [3.455, 7.26, 9.271], [2.6, 4.886, 12.319], [2.326, 9.0, 11.534], [2.94, 1.261, 10.757], [2.524, 8.261, 10.113], [7.62, 7.162, 7.581], [9.89, 1.242, 5.039], [4.726, 0.668, 8.365], [6.226, 9.81, 10.716], [3.235, 2.369, 11.899], [8.622, 8.436, 7.578], [0.189, 0.159, 10.436], [7.031, 6.467, 8.911], [3.896, 1.505, 9.48], [5.291, 4.138, 12.423], [9.582, 4.357, 8.821], [0.354, 4.46, 6.59], [0.692, 9.404, 11.44], [4.675, 0.869, 5.105], [4.265, 4.461, 6.274], [8.23, 9.75, 12.787], [3.661, 10.243, 5.71], [2.599, 5.894, 9.094], [8.454, 5.859, 6.996], [7.399, 4.678, 13.56], [5.608, 1.663, 7.442], [9.586, 0.957, 11.27], [6.298, 7.531, 6.694], [2.75, 2.312, 19.8], [6.978, 2.302, 23.581], [7.851, 7.614, 17.78], [5.54, 2.301, 22.055], [6.551, 8.615, 13.818], [10.795, 5.796, 22.051], [6.652, 11.05, 21.768], [9.422, 5.795, 23.519], [4.126, 7.556, 21.576], [10.79, 2.3, 22.052], [10.559, 3.942, 17.997], [5.537, 9.302, 22.061], [4.124, 11.054, 21.573], [8.125, 11.049, 23.153], [9.384, 4.041, 21.568], [3.819, 7.519, 19.395], [8.128, 7.549, 23.153], [8.128, 4.046, 23.151], [6.591, 2.944, 15.486], [9.712, 9.136, 16.077], [4.166, 9.306, 23.533], [9.132, 7.594, 19.528], [2.739, 5.734, 19.671], [9.378, 7.551, 21.568], [3.93, 11.075, 19.43], [6.497, 9.233, 18.261], [1.726, 9.301, 23.58], [10.538, 5.807, 19.882], [2.875, 7.551, 23.158], [9.122, 4.04, 19.436], [6.661, 4.049, 21.76], [10.526, 2.286, 19.992], [5.263, 5.797, 19.894], [1.271, 5.774, 18.201], [1.411, 4.048, 21.76], [6.983, 5.797, 23.581], [1.29, 2.308, 18.437], [7.985, 10.726, 17.581], [2.83, 9.34, 19.441], [2.877, 4.049, 23.154], [7.997, 5.86, 19.708], [2.536, 7.347, 17.77], [1.404, 7.551, 21.767], [2.309, 9.37, 15.729], [1.402, 11.052, 21.767], [9.216, 11.009, 19.452], [2.873, 11.052, 23.157], [9.418, 9.301, 23.523], [7.937, 9.321, 19.689], [6.572, 5.79, 18.218], [4.168, 2.301, 23.529], [4.133, 4.047, 21.572], [3.947, 4.06, 19.433], [6.653, 7.552, 21.77], [1.731, 5.798, 23.58], [10.789, 9.302, 22.053], [5.544, 5.798, 22.056], [8.282, 7.466, 14.01], [5.239, 4.197, 17.866], [10.491, 9.268, 19.857], [9.374, 11.052, 21.566], [10.385, 7.407, 17.918], [6.785, 5.86, 16.15], [6.978, 9.3, 23.583], [10.566, 0.73, 17.962], [7.874, 4.192, 17.849], [1.726, 2.304, 23.582], [5.269, 2.279, 19.793], [5.712, 5.047, 14.841], [5.398, 6.882, 14.052], [4.172, 5.8, 23.525], [9.418, 2.296, 23.526], [11.168, 5.945, 16.036], [2.655, 0.843, 17.71], [3.677, 5.05, 15.084], [7.841, 1.97, 13.009], [8.424, 2.93, 14.668], [5.258, 10.876, 17.71], [9.271, 7.044, 16.05], [3.178, 10.362, 11.519], [6.57, 2.4, 17.938], [2.592, 8.18, 12.87], [3.834, 10.981, 15.908], [1.303, 9.305, 17.824], [4.719, 9.247, 14.752], [2.532, 3.987, 17.777], [9.504, 7.742, 12.187], [3.276, 7.828, 14.781], [2.085, 3.882, 15.45], [3.202, 2.281, 14.997], [5.295, 7.595, 17.972], [7.15, 9.617, 15.493], [7.045, 0.686, 10.921], [8.085, 2.203, 19.475]]}, "notes_on_the_results": {"known_limit": "Where our DFT code holds a lanthanide's 4f shell in the core, it uses pslibrary's PAW files with an added f projector. That projector was set by agreement with VASP, so a repeat in VASP isn't wholly independent. "}, "run_times": ["melt and quench of 2 cells with the learned potential PET-MAD, 64 runs (166 atoms): 2,064 to 7,037 s each on 4 vCPUs (AMD EPYC, Intel Xeon).", "r²SCAN relaxation in our DFT code, 128 runs (166 atoms): 518 to 2,985 s each on 16 vCPUs (AMD EPYC, Intel Xeon).", "HSE06 single point in our DFT code, 4 runs (166 atoms): 875 to 1,582 s each on 16 vCPUs (AMD EPYC, Intel Xeon)."]}